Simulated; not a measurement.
{"formula": "K2TaTe3O12", "space_group": "R-3m", "property": "orbital make-up of the electronic states", "method": {"name": "r²SCAN, with Löwdin's projections of the states", "program": "our DFT code", "known_error": "In our tests on 61 crystals, our DFT code and VASP agreed within 0.05 eV on a centre and 1 point on a share nine times in ten, but another choice of orbitals often changes a share by 10 to 60% of itself, and typically moves a centre by 0.1 eV, or by 0.3 for an early metal's d and 0.7 for a metal's p."}, "notes": ["Our DFT code projects the states on free atoms' orbitals, made orthogonal by Löwdin's method, and our own script averages over energy, so counts and shares are approximate.", "A shell's centre is the mean energy of the middle 80% of its filled states, over all its element's atoms, and its marks are the means around their 10% and 90% points. Its count includes its share of the bonds, so a formally empty shell has one too.", "What a shell has below the lowest energy that is counted, as in the 2s bands of N, O and F, is left out, so its count can be short.", "Energies are from the Fermi level, and states are counted down to −12 eV, or −17 for K 3p and Te 5s. A shell may have gaps between its marks, so its centre is a mean and needn't be a level. Weight in a distant band can pull a mark far out, and the centre too.", "Densities of states are of both spins, and are converged to about 5%, except beside narrow peaks and in dips. Those at the Fermi level are averaged over about 0.1 eV, so beside a steep edge they take in its tail.", "The empty d shell of K isn't projected on, though those of Ca, Sr and Ba are. So the other atoms' figures take in part of that weight, and can read up to about a fifth higher than they would beside one of those three.", "The rest of the states lies in shells that aren't named, such as most elements' outer s, or in no orbital, as between the atoms. Most metals' empty p shells aren't projected on, so their neighbours' counts and shares take in part of that weight.", "These states are calculated without spin–orbit coupling, which would split Ta 5d and Te 5p."], "caution": "The crystal's structure or ground state is in some doubt; see the notes after the results.", "values": {"filled_shells": {"K 3p": {"electrons_per_atom": 6.0, "centre_eV": -14.59, "lower_mark_eV": -14.6, "upper_mark_eV": -14.5}, "Ta 5d": {"electrons_per_atom": 2.3, "centre_eV": -6.26, "lower_mark_eV": -8.7, "upper_mark_eV": -3.7}, "Te 5s": {"electrons_per_atom": 0.8, "centre_eV": -11.6, "lower_mark_eV": -13.9, "upper_mark_eV": -1.9}, "Te 5p": {"electrons_per_atom": 1.2, "centre_eV": -8.29, "lower_mark_eV": -9.9, "upper_mark_eV": -5.7}, "O 2p": {"electrons_per_atom": 4.9, "centre_eV": -5.04, "lower_mark_eV": -8.3, "upper_mark_eV": -3.4}}, "states_at_the_fermi_level_per_eV_per_atom": 0.15, "mean_states_per_eV_per_atom_in_ranges_from_the_fermi_level": {"−1.5 to 0 eV": 0.037, "−0.3 to 0 eV": 0.1, "0 to 0.3 eV": 0.16, "0 to 1.5 eV": 0.12}, "shares_at_the_fermi_level_percent": {"O 2p": 43, "Te 5s": 32, "Ta 5d": 10, "Te 5p": 3, "the rest": 11}, "states_at_the_fermi_level_per_eV_per_atom_of_its_element": {"Ta 5d": 0.27, "Te 5s": 0.28, "Te 5p": 0.031, "O 2p": 0.096}}, "structure": {"cell": {"a": 7.279, "c": 17.858}, "sites": [["K", "6c", 0, 0, 0.3724], ["Ta", "3a", 0, 0, 0], ["Te", "9d", 0.5, 0, 0.5], ["O", "18h", 0.13, 0.87, 0.9382], ["O", "18h", 0.1306, 0.8694, 0.19]], "relaxed_in": "r²SCAN", "starting_structure": "a calculated one from the Alexandria database"}, "ground_state": {"method": "r²SCAN", "program": "our DFT code", "energy_above_hull_meV_per_atom": 26, "magnetic_order": "none"}, "notes_on_the_results": {"notes": ["Within 1.5 eV of the Fermi level the density of states, per eV and atom and averaged over about 0.1 eV, is highest (0.21) at +1.40 eV. Unaveraged, it is under 0.002, as in a gap or a very light band, from about −2.93 to −1.13 eV.", "The remaining notes are on the crystal's structure and ground state.", "The ground state's Fermi level lies about 1.2 eV above a gap of about 1.8 eV, with 1 electron between them for every 18 atoms.", "By the formula's charges, its Te has a partly filled s shell, so in the real crystal those ions may split into two valences and open a gap. In our tests BaBiO₃, SrBiO₃ and BiO₂ were metals with one Bi site, but had gaps in lower forms with two."]}, "run_times": {"this_property": ["Our DFT code, r²SCAN single point with density of states (18 atoms, 6×6×6 k-mesh, 11×11×11 k-mesh for the density of states): 39 s on 16 vCPUs (Intel Xeon)."]}}